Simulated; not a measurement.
{"step": "Al(acac)I* → Al(acac)* + I*", "abbreviations": {"acac": "acetylacetonate, C5H7O2"}, "face": "NiAl(110)", "about": "Part of a network of reactions for the thermal atomic layer deposition of NiAl on itself. The slab was cut from the crystal at rev-vdW-DF2's lattice (a = 2.881 Å), and is 6.2 Å thick, with its lowest 50% of atoms held and Al and Ni outermost. In rev-vdW-DF2 it had the lowest surface energy of 8 endings of 5 low-index faces that aren't polar, each in its smallest cell, at chemical potentials midway between those of the film's equilibria with its two neighbouring solids. In rev-vdW-DF2's tests of this slab with Cl, CO and an adatom, a finer k-mesh than the energies' moved an energy of adsorption by up to 0.02 eV (1.2%), a wider cell (where the site was the same) by 0.01 eV (1.1%), and more held layers by 0.04 eV (2.9%), where the percentages are of those energies' mean size.", "method": "Plane-wave PAW DFT in our DFT code. rev-vdW-DF2 made the structures and vibrations, from starts that learned potentials proposed, and r²SCAN+rVV10, optB88-vdW and RPBE are single points on those structures. optB88-vdW is close kin to rev-vdW-DF2, so their agreement shows little, and RPBE has no dispersion, so it binds large fragments too weakly. A star marks what is adsorbed. Each fragment is alone in its cell on a clean face, where a film that grows is crowded and rough. Energies are electronic, with no zero-point energy unless they say so. The slab is Al32Ni32, with its lowest 32 atoms held, in a cell of 0.94 nm² by 25 Å, with a dipole correction. Its k-mesh is 2×2 shifted for structures and 3×3 for energies, which are extrapolated from a Gaussian smearing of 0.2 eV. Each energy had a search for lower electronic states. rev-vdW-DF2's also tested for a magnet, and the other methods have spin only where it found one. Wavenumbers are with the slab held still, so by the reduced mass the stretch of a bond to one of its atoms is too low, by up to about half where that atom is much the lighter. Reactants and products are each at their lowest found, and apart, from runs that aren't among those timed here. Atoms count as bonded within 1.22 times the sum of their covalent radii plus 0.1 Å, and hollows of different stacking aren't told apart.", "search": "The learned potential PET-MAD began 18 scans and 40 guesses with the bonds half made, and refined the lowest, which it also tried at 24 other places. Another learned potential climbed from 32 copies of the lowest tops. DFT tried 2 of the lowest paths, and a lower one may exist. Moves between sites and conformers are taken to be faster than the step. One calculator jumped between all these structures, which is the likely cause of any warning on its trajectory's energy.", "known_errors": ["Against 15 barriers of small molecules on Ru, Rh, Ir and NiAl, derived from measurements (three are those of functionals that match molecular beams, one of them RPBE), the mean absolute error was 0.41 eV (46% of the mean size) in rev-vdW-DF2, 0.50 (55%) in r²SCAN+rVV10, 0.35 (39%) in optB88-vdW and 0.16 (18%) in RPBE. On average rev-vdW-DF2 put the 7 from the gas 0.56 eV (77%) too low, the 5 splittings on the surface 0.29 eV (31%) too low and the 3 recombinations 0.28 eV (22%) too high. In rev-vdW-DF2, 29 differences between them of over 0.2 eV (0.87 on average) were 58% off, and 86% had the right sign. So rev-vdW-DF2 missed our pass mark (0.2 eV and 25%, with differences under 50% off and 85% right in sign). RPBE met it. Trends between faces are barely tested. No measured case had a halogen, a precursor or a large ligand, or was on Mo or a silicide.", "In all 26 whole reactions that were checked against tabulated enthalpies (of metal halides, carbonyls and RuO₄), all four methods put the way from the gaseous precursor to the film too far uphill, by a mean 1.6 to 1.9 eV a molecule (47% to 57% of the mean size). Their spread doesn't show this error, and how it's shared among the steps is unknown.", "A random 162 steps were searched again on PET-MAD alone, about three times as hard and from another seed. In rev-vdW-DF2 its top was over 0.1 eV lower (about 14% of a typical barrier) in 24, and that much higher in 11. Only 10 of the lower ones were converged saddles that lead to the products, and those were at most 0.5 eV lower.", "As a test of the program alone, VASP made r²SCAN+rVV10 single points on the same structures for 1099 steps of smaller fragments without spin. Its barriers differed from our DFT code's by a mean 0.004 eV (0.6% of their mean size), and by at most 0.03."], "outcome": "The top is a saddle that was converged on DFT's forces, with a negative curvature along its mode. DFT relaxations from its two sides gave the structures before and after it. Those could stop at 0.05 eV/Å, so either may be a shelf and no true minimum. The Al–I distance is already 3.41 Å in the minimum before this saddle, which is past what counts as a bond. ", "top_above_the_reactants_eV": {"rev-vdW-DF2": 0.22, "r²SCAN+rVV10": 0.16, "optB88-vdW": 0.3, "RPBE": 0.09, "range": "0.21 eV, 109% of their mean size (0.14 eV without RPBE)"}, "reaction_energy_eV": {"rev-vdW-DF2": 0.06, "r²SCAN+rVV10": -0.08, "optB88-vdW": 0.21, "RPBE": -0.04, "range": "0.29 eV, of values near zero (0.29 eV without RPBE)", "signs": "differ"}, "rates": {"about": "By transition-state theory, at kT/h over the highest in free energy of the top and the two sides, with no tunnelling, diffusion or count of equivalent paths. Where two fragments meet, a constant is per site, and is to be multiplied by both coverages. The adsorbate's atoms vibrate harmonically on a rigid slab, with imaginary modes and those under 50 cm⁻¹ raised to that, which understates the entropy of what is loosely bound.", "°C": [200, 300, 400], "forward": {"rev-vdW-DF2_zero_point_change_to_the_top_eV": 0.0, "rev-vdW-DF2_prefactor_over_the_top_at_300_°C_per_s": "2.8e+12", "log10_rate_constant_per_s": {"rev-vdW-DF2": [10.1, 10.6, 10.9], "r²SCAN+rVV10": [10.8, 11.1, 11.3], "optB88-vdW": [9.2, 9.8, 10.2], "RPBE": [11.5, 11.7, 11.8], "range": [2.3, 1.9, 1.6], "range_without_RPBE": [1.6, 1.3, 1.1]}}, "backward": {"rev-vdW-DF2_zero_point_change_to_the_top_eV": 0.0, "rev-vdW-DF2_prefactor_over_the_top_at_300_°C_per_s": "2.0e+12", "log10_rate_constant_per_s": {"rev-vdW-DF2": [10.6, 10.9, 11.1], "r²SCAN+rVV10": [9.8, 10.2, 10.5], "optB88-vdW": [11.3, 11.5, 11.6], "RPBE": [10.9, 11.2, 11.3], "range": [1.5, 1.3, 1.1], "range_without_RPBE": [1.5, 1.3, 1.1]}}}, "in_rev-vdW-DF2": {"apart": {"Al(acac)I*": "Al to 1 Al and 1 Ni; I to 1 Al", "Al(acac)*": "Al to 2 Al and 2 Ni", "I*": "I to 2 Al and 2 Ni"}, "along_the_path": {"before": {"eV_against_the_top_on_the_structures_mesh": -0.05, "parting_Al1–I16_Å": 3.41, "bonded": "Al to 2 Al and 2 Ni; I to 2 Al and 2 Ni"}, "top": {"eV_against_the_top_on_the_structures_mesh": 0.0, "parting_Al1–I16_Å": 3.81, "bonded": "Al to 2 Al and 2 Ni; I to 1 Al and 1 Ni"}, "after": {"eV_against_the_top_on_the_structures_mesh": -0.21, "parting_Al1–I16_Å": 5.73, "bonded": "Al to 2 Al and 2 Ni; I to 2 Al and 2 Ni"}}, "at_the_top": {"bonds_to_the_slab_Å": {"Al1–Ni(s)": [2.32, 2.46], "Al1–Al(s)": [2.86, 2.87], "I16–Ni(s)": [2.69], "I16–Al(s)": [2.91]}, "own_bonds_Å": {"C2–C6": 1.49, "Al1–O7": 1.82, "C6–O7": 1.3, "C6–C8": 1.4, "C8–C10": 1.4, "C10–C11": 1.49, "Al1–O15": 1.82, "C10–O15": 1.3}, "bader_charge_e": 0.45, "bader_charges_e": {"Al1": 1.91, "C2": 0.02, "C6": 0.72, "O7": -1.32, "C8": -0.04, "C10": 0.72, "C11": 0.02, "O15": -1.32, "I16": -0.51}, "work_function_eV": {"clean": 4.89, "with_it": 3.19}, "d_band_centre_of_the_bonded_atoms_when_clean_eV": -1.53, "largest_move_of_a_slab_atom_Å": 0.15, "wavenumbers_cm-1": "4 29 35 42 50 86 92 94 109 123 127 141 170 202 265 359 380 415 523 529 605 637 684 783 934 938 1001 1007 1013 1015 1171 1285 1338 1346 1357 1411 1414 1420 1430 1488 1522 2942 2946 2999 3000 3054 3054 3119", "structure_Å": "Al1 0.00 0.00 1.83; C2 1.69 -2.04 4.98; H3 2.71 -1.62 4.94; H4 1.41 -2.24 6.02; H5 1.73 -2.99 4.42; C6 0.74 -1.11 4.29; O7 1.07 -0.80 3.08; C8 -0.42 -0.64 4.92; H9 -0.62 -0.95 5.94; C10 -1.33 0.22 4.29; C11 -2.56 0.71 4.99; H12 -2.58 0.43 6.04; H13 -3.44 0.30 4.47; H14 -2.62 1.80 4.89; O15 -1.19 0.62 3.06; I16 -1.66 -3.38 2.42; Al(s) 1.64 -1.37 -0.07; Al(s) -1.85 1.09 -0.07; Ni(s) -0.86 -1.19 -0.13; Ni(s) 0.72 1.03 -0.12; Al(s) -0.06 -3.67 0.02; Ni(s) -2.61 -3.68 -0.08"}}, "doubts": ["Some of these results are doubtful; see the notes after them."], "notes_on_the_results": {"doubts": ["On a rigid slab the saddle has no imaginary mode, so its lowest one is left out of the rates."]}, "run_times": ["a search for a fragment's poses with the learned potential PET-MAD (80 atoms): 707 s on 16 vCPUs (AMD EPYC).", "a search for a step's saddles with the learned potential PET-MAD (80 atoms): 1,559 s on 16 vCPUs (AMD EPYC).", "rev-vdW-DF2 search for a saddle and its ends in our DFT code, with the learned potential PET-MAD choosing the steps, 5 runs (80 atoms): 363 to 1,421 s each on 16 vCPUs (AMD EPYC, Intel Xeon).", "rev-vdW-DF2 relaxation of a slab in our DFT code (64 atoms): 23 s on 16 vCPUs (AMD EPYC).", "rev-vdW-DF2 single point on a slab in our DFT code, with a search for lower electronic states, 3 runs (64 to 80 atoms): 12 to 199 s each on 16 vCPUs (AMD EPYC).", "r²SCAN+rVV10 single point on a slab in our DFT code, with a search for lower electronic states, 2 runs (64 to 80 atoms): 68 to 190 s each on 16 vCPUs (AMD EPYC, Intel Xeon).", "optB88-vdW single point on a slab in our DFT code, with a search for lower electronic states, 2 runs (64 to 80 atoms): 25 to 64 s each on 16 vCPUs (AMD EPYC).", "RPBE single point on a slab in our DFT code, with a search for lower electronic states, 2 runs (64 to 80 atoms): 17 to 25 s each on 16 vCPUs (AMD EPYC).", "searches for saddles and their ends with a learned potential, and not DFT (80 atoms): 25 s on one shared H100.", "rev-vdW-DF2 force constants of an adsorbate by finite differences in our DFT code, 3 runs (80 atoms): 285 to 568 s each on 16 vCPUs (AMD EPYC)."]}